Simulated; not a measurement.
{"formula": "HfGe2O6", "space_group": "C2/c", "property": "point defect", "of": {"defect": "Nb on Hf's site"}, "method": {"name": "r²SCAN supercell at one k-point, searched from several starting structures in PBEsol, corrected for its size, and set against HSE06's band edges", "program": "VASP 6.6.1, with our DFT code for the band edges and the permittivity, and pydefect 0.10.1 for the correction", "known_error": "Twenty donors' levels were 0.15 eV from measured ones on average, but the seven deeper than 0.1 eV were 0.4 off and the worst 1.4; formation energies were 0.5 eV off for Schottky and Frenkel pairs, nearly all in halides, and a like calculation of neutral oxygen vacancies was 0.8 eV off."}, "notes": ["Charges from +1 to −1 were calculated, in a supercell of 72 atoms whose images lie 10.2 Å apart. There, at one mean-value k-point, away from Γ, VASP relaxed eleven defect structures with PBEsol, and then, with r²SCAN, the best at each charge that the defect held. A relaxation stops, often at its first step in the second functional, once it is predicted to gain under 4 meV more in the first or 8 meV in the second, and that gain is counted. One that runs out of steps may have up to 50 meV left. The size correction (after Kumagai and Oba) uses a static permittivity of 7.5 to 9.1 by axis.", "Each charge's spin was chosen at a k-point that splits degenerate levels, and in PBEsol unless another came close there, so a higher one may be the true one. Only the nearest neighbours are listed, so longer bonds may be left out.", "The remaining notes are on the crystal's structure and ground state.", "The gap in r²SCAN is typically 20 to 30% too narrow, by our tests."], "caution": "Some of these results are doubtful; see the notes after them.", "structure": {"cell": {"a": 10.187, "b": 9.296, "c": 5.649, "beta": 109.46}, "sites": [["Hf", "4e", 0, 0.107, 0.25], ["Ge", "8f", 0.2012, 0.417, 0.2505], ["O", "8f", 0.1147, 0.0627, 0.6298], ["O", "8f", 0.134, 0.4913, 0.953], ["O", "8f", 0.1456, 0.2405, 0.2303]], "relaxed_in": "r²SCAN", "starting_structure": "a calculated one from the Alexandria database"}, "values": {"stable_charges": null, "transition_levels": null}, "ground_state": {"method": "r²SCAN", "program": "our DFT code", "energy_above_hull_meV_per_atom": 63, "magnetic_order": "none"}, "notes_on_the_results": {"notes": ["The band edges are HSE06's, by our DFT code, 6.0 eV apart. Aligned by the mean electrostatic potential, HSE06's valence-band top lies 0.82 eV below r²SCAN's, and its conduction-band bottom 0.38 eV above r²SCAN's, whose gap is 4.76 eV with the supercell's settings. These values leave out spin–orbit coupling, which hardly changes the ground state's gap. Unless it is said below, a deep level stays put while those edges move, so its depth changes by that edge's shift.", "The defect's levels aren't settled, since at a charge of −1 the whole cell rearranged. Started from the same rearrangement, the perfect supercell gains nothing that matters in PBEsol, so the rearrangement is the defect's own, and reaches too far for this cell.", "The study goes on without counting those runs of the defect, so none of the numbers below is settled. As the Fermi level rises through the gap, the defect's charge goes from +1 to 0, then −1. (+1/0) lies 4.19 eV above the valence-band top and 1.78 eV below the conduction-band bottom. (0/−1) lies 5.31 eV above the valence-band top and 0.65 eV below the conduction-band bottom. A missing state could only deepen the donor level.", "At a charge of +1, it has 6 O at 1.88 to 2.15 Å, where Hf had 6 O at 1.97 to 2.20 Å. At a charge of 0, with one unpaired electron and 89% of the atoms' spin on one Nb, it has 6 O at 1.97 to 2.17 Å, where Hf had 6 O at 1.97 to 2.20 Å. At a charge of −1, with two unpaired electrons and 88% of the atoms' spin on one Nb, it has 6 O at 2.07 to 2.25 Å, where Hf had 6 O at 1.97 to 2.20 Å.", "Formation energy, not settled: 0.36 eV with the Fermi level in mid-gap (−2.62 eV at the valence-band top and 0.91 eV at the conduction-band bottom), under the conditions of growth that favour the defect most, with chemical potentials, counted from the elements at 0 K, of −3.29 eV for Nb and −6.06 eV for Hf, in equilibrium with elemental Ge, solid GeO₂ from the Materials Project, solid HfGeO₄ from the Materials Project and solid Nb₂O₅ from the Materials Project. Where the energy is below zero, the defect would form until it had moved the Fermi level. These energies put the crystal 63 meV per atom above its competing phases of other formulas, so it is taken as level with them, which narrows the chemical potentials' range or fixes them.", "At a charge of 0 the defect can capture a hole from the valence-band top, which frees 4.19 eV. Its luminescence isn't settled, since its levels aren't, so these numbers are only for information. The atoms then move, by 1.4 amu^½ Å in mass-weighted distance, and give 0.94 eV to phonons, so the emission peaks at 3.25 eV. Of that relaxation, 0.37 eV is the correction for the cell's size, mostly for the ions' polarisation beyond it. The motion and its forces are only those within the cell. By the forces that set off that motion, the phonons' mean energy is 93 meV, and so the Huang–Rhys factor is 10. That makes the band 0.70 eV wide at half its height in the cold, and 0.72 eV at 300 K. The two states' parabolas cross 2.8 eV up, which is the classical barrier to capture without light. Any error in HSE06's gap passes into these energies.", "At a charge of −1 at least one starting structure didn't settle, or rearranged the whole cell, and is left out. Where Nb has a partly filled d or f shell, its levels are less sure, since r²SCAN misplaces such a shell.", "These further numbers aren't settled. Another state at a charge of −1 isn't counted, since the whole cell rearranged. If it is counted, then by r²SCAN's own states, at +1, 0 and −1, the uncounted state at a charge of −1 misses being stable by 0.03 eV."]}, "run_times": {"this_property": ["Our DFT code, r²SCAN single point (18 atoms, 36 k-points): 16 s on 4 vCPUs (Intel Xeon Platinum 8259CL).", "Our DFT code, HSE06 single point (18 atoms, 24 k-points): 44 s on 16 vCPUs (AMD EPYC).", "Our DFT code, r²SCAN single point with band energies (18 atoms, 75 k-points, bands at 4 k-points): 16 s on 4 vCPUs (AMD EPYC).", "Our DFT code, r²SCAN DFPT Γ-point phonons, permittivity and Born charges with their ground state (18 atoms, 36 k-points, further k-points of its own for the field's response): 46 s on 16 vCPUs (AMD EPYC).", "pydefect, finite-size charge corrections, 14 runs: 2 to 3 s each on 4 vCPUs (AMD EPYC), summing to 37 s.", "Its runs, timed or not, include those on the perfect crystal, and any on an element, but not those behind its hull of competing phases."]}}